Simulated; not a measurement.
{"formula": "CaAg5In7", "space_group": "Imm2", "property": "electric field gradients and quadrupole couplings", "method": {"name": "r²SCAN", "program": "dft", "known_error": "In our tests on 74 crystals, 83 quadrupole couplings of various elements lay typically 10% from the measured ones, and within 25% four times in five, though small ones can be far off."}, "notes": ["The gradients are for atoms at rest. Vzz is the tensor's principal value of largest size. A coupling is the size of eQVzz/h, for the isotope's tabulated quadrupole moment Q (Stone, IAEA, INDC(NDS)-0833, 2021). A site's number counts its element's sites in the structure's order.", "Spin–orbit coupling is left out, which can move the gradients at and beside In. In our tests it moved some heavy elements' by next to nothing, and Bi's in Bi₂Se₃ by over half."], "caution": "Some of these results are doubtful; see the notes after them.", "structure": {"cell": {"a": 5.849, "b": 9.913, "c": 9.801}, "sites": [["Ca", "2a", 0, 0, 0], ["Ag", "2b", 0, 0.5, 0.2741], ["Ag", "8e", 0.2482, 0.2492, 0.7485], ["In", "2a", 0, 0, 0.3503], ["In", "2a", 0, 0, 0.6554], ["In", "2b", 0, 0.5, 0.729], ["In", "4d", 0, 0.301, 0.4928], ["In", "4d", 0, 0.3436, 0.0075]], "relaxed_in": "r²SCAN", "starting_structure": "a calculated one from the Alexandria database"}, "values": {"sites": {"Ca": {"Vzz_1e21_V_per_m2": 0.14, "asymmetry": 0.99, "isotope": "43Ca", "quadrupole_coupling_size_MHz": 0.136, "highest_NQR_line_MHz": 0.026}, "Ag1": {"Vzz_1e21_V_per_m2": -3.24, "asymmetry": 0.82}, "Ag2": {"Vzz_1e21_V_per_m2": -1.52, "asymmetry": 0.75}, "In1": {"Vzz_1e21_V_per_m2": -8.9, "asymmetry": 0.86, "Vzz_axis": "along c (towards a neighbouring In)", "isotope": "115In", "quadrupole_coupling_size_MHz": 166, "highest_NQR_line_MHz": 26.0}, "In2": {"Vzz_1e21_V_per_m2": -7.16, "asymmetry": 0.77, "Vzz_axis": "along c (towards a neighbouring In)", "isotope": "115In", "quadrupole_coupling_size_MHz": 134, "highest_NQR_line_MHz": 21.2}, "In3": {"Vzz_1e21_V_per_m2": 4.88, "asymmetry": 0.08, "Vzz_axis": "along c", "isotope": "115In", "quadrupole_coupling_size_MHz": 91.1, "highest_NQR_line_MHz": 15.2}, "In4": {"Vzz_1e21_V_per_m2": 8.26, "asymmetry": 0.44, "Vzz_axis": "at 75° to its shortest bond (to Ag)", "isotope": "115In", "quadrupole_coupling_size_MHz": 154, "highest_NQR_line_MHz": 25.3}, "In5": {"Vzz_1e21_V_per_m2": 7.55, "asymmetry": 0.2, "Vzz_axis": "along a", "isotope": "115In", "quadrupole_coupling_size_MHz": 141, "highest_NQR_line_MHz": 23.4}}}, "ground_state": {"method": "r²SCAN", "program": "dft", "energy_above_hull_meV_per_atom": 20, "magnetic_order": "none"}, "notes_on_the_results": {"notes": ["At In3, a coarser mesh of k-points changes the gradient by 5%.", "By Löwdin's projections, In1's p orbital along the axis of Vzz holds 0.79 electrons, and the two across it 0.68 each on average; In4's p orbital along the axis of Vzz holds 0.65 electrons, and the two across it 0.84 each on average; In5's p orbital along the axis of Vzz holds 0.61 electrons, and the two across it 0.79 each on average. These counts move charge from anions to cations, so they compare only between sites with like neighbours, and to about 0.03 electron. In our tests an imbalance of under 0.2 electron followed the gradient poorly.", "At Ca, Ag1 and Ag2, a coarser mesh of k-points may change the gradient by up to a quarter, or by 0.04 × 10²¹ V/m² where it is small.", "Where the asymmetry is near 1, Vzz's sign and axis say little."]}, "run_times": {"this_property": ["r²SCAN single point with electric field gradients, 2 runs (13 atoms): 17 s (320 k-points) and 35 s (768 k-points) on 16 vCPUs (AMD EPYC).", "r²SCAN single point (13 atoms, 320 k-points): 29 s on 16 vCPUs (AMD EPYC).", "Together these used 22 vCPU-minutes."]}}